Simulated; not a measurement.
{"formula": "Co2RuGa3", "space_group": "P4/mmm", "property": "Mössbauer parameters", "of": {"nucleus": "99Ru"}, "method": {"name": "r²SCAN", "program": "dft", "known_error": "In our tests its isomer shifts missed 11 measured ones by 0.06 mm/s on average, of a range of 1.9."}, "notes": ["The parameters are for atoms at rest. Velocities are for the γ ray of 89.4 keV. The coupling is eQVzz, for the excited level's tabulated quadrupole moment Q of +231 mb (Stone, IAEA, INDC(NDS)-0833, 2021).", "The hyperfine field rests on the calculated magnetic order, leaves out its orbital and dipolar parts, which can be as large, and isn't given as a value. In our tests on two oxides, with parallel spins, it was 0.9 and 2.9 times the measured one.", "The isomer shift is against Ru metal, from the density at the nucleus by a straight line that is fitted to the measured shifts of 11 sites. Four of those are complex ions, which we calculated in salts of our own choice. We haven't compared this nucleus's calculated couplings with measured ones.", "The gradients are those of the magnetic state, whose order, uneven filling of the orbitals or slight distortion can give a site a gradient or an asymmetry that the structure's symmetry forbids.", "The remaining notes are on the crystal's structure and ground state.", "r²SCAN puts the magnetic metals Cr, Fe and Co too low in energy beside many of their compounds, so one that has been made can seem unstable, most of all where that element is among its competing phases.", "r²SCAN can give a metal moments that are too large, or that the real one lacks, and can choose the wrong order."], "caution": "The crystal's structure or ground state is in some doubt; see the notes after the results.", "structure": {"cell": {"a": 2.935, "c": 8.608}, "sites": [["Co", "2g", 0, 0, 0.3404], ["Ru", "1a", 0, 0, 0], ["Ga", "1d", 0.5, 0.5, 0.5], ["Ga", "2h", 0.5, 0.5, 0.1749]], "relaxed_in": "r²SCAN", "starting_structure": "a calculated one from the Alexandria database"}, "values": {"sites": {"Ru": {"isomer_shift_mm_per_s": -0.56, "quadrupole_coupling_mm_per_s": -0.21, "Vzz_1e21_V_per_m2": -2.71, "asymmetry": 0.76, "Vzz_axis": "at right angles to c", "contact_hyperfine_field_T": null}}}, "ground_state": {"method": "r²SCAN", "program": "dft", "energy_above_hull_meV_per_atom": 51, "magnetic_order": "antiferromagnetic"}, "notes_on_the_results": {"notes": ["At Ru the calculation gives a contact hyperfine field of zero.", "By Löwdin's projections, Ru's d orbitals hold 7.58 electrons, and dxy + dx²−y² − (dxz + dyz)/2 − dz² is 0.00, with z along the axis of Vzz. These counts move charge from anions to cations, so they compare only between sites with like neighbours, and to about 0.03 electron. A positive imbalance makes Vzz more positive, but uneven p orbitals, which aren't counted, often outweigh it.", "The remaining notes are on the crystal's structure and ground state.", "In its magnetic order, a distortion strains the crystal by up to 1.2%, which is averaged out in the structure that is given."]}, "run_times": {"this_property": ["r²SCAN single point with electric field gradients, 2 runs (12 atoms, spin-polarised): 56 s (576 k-points) and 86 s (1,296 k-points) on 16 vCPUs (AMD EPYC).", "r²SCAN single point (12 atoms, 576 k-points, spin-polarised): 58 s on 16 vCPUs (AMD EPYC).", "Together these used 53 vCPU-minutes."]}}